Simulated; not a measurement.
{"formula": "ScRhIrSi2", "space_group": "I-4m2", "property": "vacancy", "of": {"defect": "Rh vacancy", "charge": 0}, "method": {"name": "r²SCAN supercell, relaxed in a fixed cell", "program": "dft", "known_error": "In 25 pure metals the vacancy's energy was 0.3 eV from the measured one on average and up to 1.1 eV off; no alloy or metallic compound was checked, and of magnetic compounds only two oxides, whose O vacancies were 0.3 and 0.9 eV too high."}, "notes": ["It is in a supercell of 60 atoms that repeats every 9.8 Å.", "In the compound the chemical potential of Rh is at most its element's, and wherever it is lower, the vacancy costs less by as much.", "The values leave out spin–orbit coupling."], "values": {"formation_energy_with_its_atom_put_in_its_element_eV": 2.43, "the_same_with_no_atom_moved_eV": 2.94, "element_as": "fcc Rh (space group Fm-3m)", "change_of_net_moment_muB": 0.0}, "structure": {"cell": {"a": 3.987, "c": 9.75}, "sites": [["Sc", "2a", 0, 0, 0], ["Rh", "2c", 0, 0.5, 0.25], ["Ir", "2d", 0, 0.5, 0.75], ["Si", "4e", 0, 0, 0.3803]], "relaxed_in": "r²SCAN", "starting_structure": "a calculated one from the Open Quantum Materials Database"}, "ground_state": {"method": "r²SCAN", "program": "dft", "energy_above_hull_meV_per_atom": 0, "magnetic_order": "none"}, "notes_on_the_results": {"notes": ["Relaxing moves the nearest atoms: 4 Si by 0.22 Å inwards; 4 Ir by 0.02 Å outwards.", "A learned potential (PET-OMat) gave DFT its first guess, and found no other low minimum by pushing the atoms around this vacancy."]}, "run_times": {"this_property": ["The learned potential PET-OMat, relaxations of a supercell with a vacancy (59 atoms, 1 defect position): 36 s on 16 vCPUs (AMD EPYC).", "r²SCAN relaxation in a fixed cell, 2 runs (18 k-points): 44 s (60 atoms, 4 steps) and 48 s (59 atoms, 5 steps) on 16 vCPUs (AMD EPYC).", "r²SCAN single point, 4 runs (59 atoms): from 30 s (18 k-points) to 3.7 min (175 k-points) on 16 vCPUs, summing to 7.0 min.", "r²SCAN single point, 2 runs (5 atoms): 15 s (216 k-points) and 84 s (2,100 k-points) on 4 vCPUs (Intel Xeon).", "Together these used 2.5 vCPU-hours.", "Its runs, timed or not, include those on the perfect crystal, but not any shared ones behind its element's energy."]}}